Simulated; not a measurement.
{"formula": "CdSiO3", "space_group": "P2_1/c", "property": "refractive index and optical absorption", "method": {"name": "r²SCAN by independent particles, moved to HSE06's gap, without excitons, local fields, phonons or spin–orbit coupling", "program": "dft", "known_error": "In our tests on 54 crystals with direct gaps over 1.2 eV, it missed the refractive index measured below the gap by 3% on average, while Abbe numbers were about a quarter too high, and absorption near the edge was often only half the measured."}, "notes": ["The remaining notes are on the crystal's structure and ground state.", "The gap in r²SCAN is typically 20 to 30% too narrow, by our tests."], "structure": {"cell": {"a": 6.977, "b": 7.279, "c": 15.084, "beta": 94.83}, "sites": [["Cd", "4e", 0.0121, 0.1241, 0.2485], ["Cd", "4e", 0.2506, 0.6282, 0.5996], ["Cd", "4e", 0.2538, 0.1203, 0.6017], ["Si", "4e", 0.2385, 0.1615, 0.91], ["Si", "4e", 0.2393, 0.5891, 0.9103], ["Si", "4e", 0.4536, 0.6238, 0.3014], ["O", "4e", 0.0425, 0.1239, 0.8463], ["O", "4e", 0.0419, 0.6291, 0.8486], ["O", "4e", 0.2261, 0.1198, 0.0132], ["O", "4e", 0.2309, 0.6289, 0.0145], ["O", "4e", 0.2984, 0.1243, 0.4003], ["O", "4e", 0.3049, 0.6242, 0.2136], ["O", "4e", 0.3173, 0.1254, 0.2044], ["O", "4e", 0.415, 0.6979, 0.8664], ["O", "4e", 0.4155, 0.0548, 0.8657]], "relaxed_in": "r²SCAN", "starting_structure": "a measured one from the Crystallography Open Database"}, "values": {"refractive_index_at_long_wavelengths": 1.72, "electronic_permittivity": 2.97, "refractive_index_at_589_nm": 1.74, "refractive_index_at_589_nm_by_polarisation": {"at 38° from a": 1.73, "at 42° from c": 1.74, "along b": 1.76}, "birefringence_at_long_wavelengths": 0.026, "birefringence_at_589_nm": 0.029, "abbe_number": 52, "onset_of_direct_absorption_at_1_per_μm_eV": 5.13, "onset_above_band_gap_eV": 0.69, "onset_of_direct_absorption_at_10_per_μm_eV": 6.09, "direct_absorption_at_589_nm_per_μm": 0, "efficiency_of_an_ideal_solar_cell_0.5_μm_thick_by_direct_absorption_percent": 0.0}, "measured": ["Measured on CdSiO3 (orthorhombic): refractive index 1.739 (at 589 nm).", "Measured on CdSiO3 (orthorhombic): refractive index 1.739 (at 589 nm, single value listed).", "Measured on CdSiO3 (orthorhombic): refractive index 1.739 (at 589 nm, single value)."], "ground_state": {"method": "r²SCAN", "program": "dft", "energy_above_hull_meV_per_atom": 0, "magnetic_order": "none"}, "notes_on_the_results": {"notes": ["Every transition is moved up by 1.12 eV, which makes the least direct gap 4.49 eV, as in HSE06. The band gap in HSE06 is 4.44 eV, and without phonons nothing is absorbed between the two.", "The transition across r²SCAN's least direct gap, at Γ, is forbidden or nearly so: its Kane energy 2|p|²/m is under 0.01 eV. The first transition at that point whose mean Kane energy is 1 eV or more lies 1.05 eV higher.", "Direct absorption that is under 1 per μm, but can still matter in a thick piece, begins at the least direct gap of 4.49 eV.", "Some polarisation reaches 1 per μm at 4.85 eV, and at 5.46 eV all of them do, a spread of 0.61 eV. The first polarisation lies at 47° from a and the last at 42° from a, 89° apart.", "The onsets share the error of HSE06's gap. In our tests on crystals other than halides to which it gave 4 to 6 eV, HSE06 missed 14 measured band gaps by 0.4 eV on average, nearly always too narrow, and 28 edges of absorption by as much, either way."]}, "run_times": {"this_property": ["HSE06 single point with band energies (60 atoms, 8 k-points, bands at 5 k-points): 71 s on 32 vCPUs (AMD EPYC).", "r²SCAN single point with independent-particle optics (60 atoms, 24 k-points, 420 bands, k·p interpolation between the k-points): 2.4 min on 16 vCPUs (Intel Xeon).", "r²SCAN single point with independent-particle optics (60 atoms, 24 k-points, 1 k-point for the optics, 91 empty bands): 90 s on 16 vCPUs (Intel Xeon).", "Together these used 1.7 vCPU-hours."]}}